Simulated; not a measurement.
{"material": "amorphous SiO₂/largely crystalline HfO₂ with an oxide layer of 75% Ce and 25% Dy", "family": "dipole layers between amorphous silica and largely crystalline hafnia", "design": {"dopant": "Ce", "codopant": "Dy", "share": 25}, "added_cations_1e14_per_cm2": {"Ce": 5.44, "Dy": 1.81}, "method": "Learned potentials made this structure. NEP89 quenched the two films, and PET-MAD relaxed them, and then, with every mass set to 25 u, melted the middle of the stack at 5000 K, held it at 3200 K for 4.5 ps, cooled it to 1400 K in 9 ps and then to 100 K, and relaxed it. r²SCAN in our DFT code at 500 eV (PAW, Γ point, dipole correction) then relaxed it for up to 12 steps, towards 0.12 eV/Å. Atoms tagged 0 stayed where the potentials put them, and those tagged 2 moved as one body. The undoped stacks' and crystalline oxides' values were calculated beforehand in our DFT code, with the same PAW files. A threshold shift is the vacuum step of a blank, which is the same stack with a layer of HfO₂, less this stack's. The learned potential is poor for open 4f shells, so it melted Y in place of Dy, and only the DFT relaxation tells the two apart. There Dy is trivalent, with its 4f electrons held in the core, so their levels are left out of the gap.", "check_against_measurements": "This method missed its check: for six elements, differences between mean shifts were 0.32 V off, where 0.25 was allowed and predicting no change gives 0.44. That supports a large change's direction, and not its size. The other quantities are unchecked. No measured shift was compared for Ce. Measured with Dy alone, in other stacks: about −0.25 V from a 1 nm cap, of which an unknown share reached the interface (Van Elshocht et al., Journal of Vacuum Science and Technology B 27, 209, 2009).", "limits": "There is no silicon channel, gate metal or fixed charge, and the layer was put at the interface by hand. The potentials have no explicit long-range electrostatics. PET-MAD's energies favour large dipoles more than r²SCAN's do, so it probably exaggerates differences between layers. The slab's free faces can set its gap. The melt's height is fixed by an assumed volume for each oxide, which the added thickness mostly repeats.", "note": "This is one small glass. Its step scatters from glass to glass by 0.6 to 1.2 V, depending on the layer, so only the mean of many is a prediction. A state's shares are as our DFT code divides it among the atoms, and another division would give other shares.", "caution": "Some of these results are doubtful; see the notes after them.", "zero_of_the_shifts": "The blank only adds HfO₂ to HfO₂, which should shift nothing, yet its vacuum step lies 0.26 ± 0.05 V from that of the stack with no layer, for an unknown cause. So the zero of these shifts is unsure by about that much, and those from the blank were mostly more negative than the measured ones.", "threshold_shift_of_all_cells_V": {"mean": -0.391, "standard_error": 0.057, "cells": 126, "mean_from_the_stack_with_no_layer": -0.13}, "r2SCAN": {"vacuum_step_hafnia_less_silica_eV": -1.357, "slab_gap_eV": 1.633, "highest_filled_state_shares": {"O": 0.95, "Si": 0.0, "Hf": 0.04, "Ce": 0.01, "Dy": 0.0}, "lowest_empty_state_shares": {"O": 0.04, "Si": 0.0, "Hf": 0.0, "Ce": 0.96, "Dy": 0.0}, "threshold_shift_V": -1.028, "largest_force_left_eV_per_angstrom": 0.109, "dopants": {"Ce": {"effective_coordination_number": 5.54, "oxygen_bond_angstrom": 2.266, "share_of_its_oxygens_on_Si": 0.43, "share_of_its_oxygens_on_Hf": 0.57}, "Dy": {"effective_coordination_number": 5.29, "oxygen_bond_angstrom": 2.29, "share_of_its_oxygens_on_Si": 0.4, "share_of_its_oxygens_on_Hf": 0.3}}, "Si_O_Si_bridges": 40, "oxygens_on_one_Si": 16, "O_O_bonds": 0}, "structure_from_the_learned_potentials": {"cell_angstrom": [10.5, 10.5, 29.0], "elements": "O Si Si Si O O O Si O O O Si Si O Si O Si Si Si O Si O O Si O O O Si Si O O O O O Si O O Si O O Si O O O O Si O O Si O O O O Si O Si O O O Si Si O O Si O O O O O O O O Hf O O Hf O O O O Hf O O Hf Hf O Hf O O O Hf O Hf O O O O O Hf O Hf O O O Hf O O Hf O O Hf Hf O O Hf O O O O Hf Hf O O O O Hf O Hf O O Hf O O O Hf O O O Hf O Hf O O Hf O O Ce O O Ce O O O O Dy Dy O Ce Ce O Ce O Ce O O O O", "tags": "11100011111001000110111001011001110001011000001100101011000001110010000121212211121221122211111221212111221211112122221122111122221211222222112111111111111111111111111", "positions_angstrom": [[2.852, 3.475, 12.256], [5.451, 1.944, 14.71], [6.702, 6.984, 9.107], [1.159, 3.825, 5.977], [6.919, 7.622, 5.992], [6.469, 1.469, 6.214], [9.823, 4.368, 9.948], [8.194, 4.37, 10.338], [1.753, 8.518, 15.989], [7.872, 0.923, 11.239], [4.249, 9.809, 11.362], [8.874, 3.632, 6.302], [10.361, 4.846, 8.478], [1.893, 0.211, 13.19], [3.841, 4.795, 5.781], [1.033, 4.197, 7.564], [7.846, 0.888, 6.891], [7.195, 1.409, 9.824], [4.203, 0.212, 9.997], [4.77, 3.497, 5.382], [8.688, 3.179, 16.748], [10.156, 1.013, 10.158], [9.987, 2.2, 12.588], [8.081, 8.376, 6.876], [1.217, 0.791, 8.214], [6.672, 2.885, 14.172], [1.856, 8.238, 7.394], [4.902, 9.888, 12.852], [0.605, 10.409, 9.458], [8.982, 2.022, 6.596], [10.392, 9.069, 8.846], [5.288, 3.036, 11.684], [5.998, 7.65, 10.402], [5.636, 6.664, 12.807], [2.26, 1.358, 7.111], [3.602, 4.779, 7.38], [3.718, 9.927, 8.604], [9.449, 1.036, 11.618], [2.317, 4.683, 5.188], [7.536, 2.994, 9.761], [3.775, 2.926, 11.077], [7.567, 8.204, 8.436], [1.594, 2.268, 5.962], [10.159, 4.002, 5.351], [4.715, 6.122, 5.459], [6.066, 3.047, 6.265], [8.117, 7.442, 12.066], [5.659, 0.894, 9.792], [0.318, 7.854, 7.87], [0.245, 6.421, 8.643], [0.827, 8.192, 13.051], [8.157, 9.908, 6.335], [1.447, 9.76, 10.727], [4.162, 3.597, 8.322], [7.969, 4.455, 11.947], [6.538, 7.697, 11.918], [7.372, 3.883, 5.74], [3.384, 2.216, 7.923], [7.768, 0.681, 8.477], [3.17, 9.232, 7.228], [5.41, 7.195, 6.469], [3.858, 3.982, 9.829], [7.489, 5.669, 9.621], [1.067, 9.646, 12.34], [5.585, 6.609, 7.984], [2.811, 0.039, 6.334], [3.29, 1.485, 10.487], [9.612, 7.793, 6.749], [8.996, 4.578, 7.625], [4.389, 8.449, 6.537], [5.712, 3.369, 7.837], [3.455, 6.084, 14.576], [4.278, 10.367, 23.383], [4.514, 10.359, 18.056], [5.751, 10.368, 21.998], [3.195, 10.337, 19.688], [2.986, 8.624, 23.755], [8.271, 6.866, 21.804], [7.161, 7.1, 17.95], [9.508, 8.551, 19.56], [0.624, 1.619, 18.564], [8.274, 3.367, 21.805], [9.423, 8.404, 15.956], [4.279, 3.367, 23.386], [6.863, 5.12, 22.29], [4.02, 5.352, 18.896], [0.718, 5.108, 18.393], [5.746, 6.868, 21.996], [0.18, 1.617, 23.806], [0.179, 8.618, 23.808], [5.779, 1.525, 18.25], [5.551, 1.203, 16.117], [8.396, 3.399, 19.727], [7.071, 1.666, 20.09], [9.67, 5.056, 19.815], [3.025, 10.368, 21.797], [5.426, 8.616, 23.811], [5.687, 5.41, 15.465], [9.531, 3.367, 23.386], [1.645, 6.932, 18.36], [1.612, 5.122, 22.284], [9.807, 0.148, 18.025], [1.694, 5.198, 16.476], [1.877, 5.086, 20.187], [1.616, 1.619, 22.283], [0.495, 6.871, 21.993], [4.173, 8.971, 13.984], [6.866, 1.617, 22.291], [0.621, 4.276, 14.019], [7.067, 8.56, 20.148], [5.12, 7.324, 14.864], [8.383, 6.767, 19.631], [5.751, 3.368, 21.999], [7.162, 5.063, 20.139], [1.615, 8.62, 22.282], [0.5, 10.369, 21.992], [0.177, 5.119, 23.809], [5.424, 5.119, 23.812], [1.901, 8.731, 20.194], [3.389, 3.436, 19.619], [9.528, 6.868, 23.386], [8.277, 10.361, 21.805], [4.377, 8.438, 19.662], [2.257, 1.36, 15.707], [1.895, 3.31, 18.304], [8.491, 10.381, 19.64], [3.023, 3.37, 21.802], [9.533, 10.365, 23.385], [8.237, 5.12, 23.759], [8.24, 1.62, 23.76], [5.861, 8.68, 18.34], [2.983, 5.124, 23.755], [1.86, 1.524, 20.169], [9.9, 3.337, 17.887], [6.864, 8.618, 22.289], [3.019, 6.877, 21.8], [0.498, 3.37, 21.993], [2.987, 1.621, 23.754], [4.276, 6.87, 23.384], [5.427, 1.617, 23.812], [3.038, 6.922, 19.75], [4.588, 3.145, 17.853], [8.237, 8.617, 23.762], [8.282, 6.657, 16.26], [1.9, 10.492, 18.087], [9.452, 6.342, 14.43], [5.36, 4.448, 13.219], [6.373, 9.187, 12.615], [4.387, 1.631, 19.833], [3.172, 10.138, 15.981], [5.034, 0.843, 13.547], [7.498, 2.794, 17.811], [7.071, 10.307, 18.194], [9.648, 1.71, 19.958], [1.313, 6.447, 14.646], [1.751, 2.336, 13.743], [4.199, 3.068, 14.694], [3.83, 4.702, 16.515], [9.1, 3.923, 13.836], [7.12, 7.752, 14.967], [8.982, 8.388, 13.74], [9.199, 2.348, 15.495], [0.344, 8.67, 17.735], [4.771, 8.078, 16.675], [9.675, 6.495, 17.792], [9.917, 10.136, 12.366], [8.376, 4.643, 16.121]]}, "structure_after_r2SCAN": {"cell_angstrom": [10.5, 10.5, 29.0], "elements": "O Si Si Si O O O Si O O O Si Si O Si O Si Si Si O Si O O Si O O O Si Si O O O O O Si O O Si O O Si O O O O Si O O Si O O O O Si O Si O O O Si Si O O Si O O O O O O O O Hf O O Hf O O O O Hf O O Hf Hf O Hf O O O Hf O Hf O O O O O Hf O Hf O O O Hf O O Hf O O Hf Hf O O Hf O O O O Hf Hf O O O O Hf O Hf O O Hf O O O Hf O O O Hf O Hf O O Hf O O Ce O O Ce O O O O Dy Dy O Ce Ce O Ce O Ce O O O O", "tags": "11100011111001000110111001011001110001011000001100101011000001110010000121212211121221122211111221212111221211112122221122111122221211222222112111111111111111111111111", "positions_angstrom": [[2.933, 3.392, 12.286], [5.441, 1.824, 14.621], [6.712, 6.975, 9.087], [1.159, 3.825, 5.977], [6.919, 7.622, 5.992], [6.469, 1.469, 6.214], [9.828, 4.357, 9.946], [8.191, 4.354, 10.293], [1.778, 8.308, 15.816], [7.882, 0.912, 11.238], [4.237, 9.726, 11.309], [8.874, 3.632, 6.302], [10.361, 4.846, 8.478], [1.914, 0.091, 13.201], [3.841, 4.795, 5.781], [1.033, 4.197, 7.564], [7.846, 0.888, 6.891], [7.195, 1.396, 9.821], [4.212, 0.179, 9.985], [4.77, 3.497, 5.382], [8.705, 2.92, 16.542], [10.155, 0.987, 10.127], [10.051, 2.137, 12.521], [8.081, 8.376, 6.876], [1.217, 0.791, 8.214], [6.627, 2.795, 14.079], [1.856, 8.238, 7.394], [4.894, 9.805, 12.786], [0.616, 10.397, 9.44], [8.982, 2.022, 6.596], [10.392, 9.069, 8.846], [5.318, 2.977, 11.584], [6.005, 7.637, 10.375], [5.711, 6.571, 12.726], [2.26, 1.358, 7.111], [3.602, 4.779, 7.38], [3.718, 9.927, 8.604], [9.466, 0.975, 11.583], [2.317, 4.683, 5.188], [7.545, 2.975, 9.723], [3.787, 2.871, 11.044], [7.567, 8.204, 8.436], [1.594, 2.268, 5.962], [10.159, 4.002, 5.351], [4.715, 6.122, 5.459], [6.066, 3.047, 6.265], [8.169, 7.436, 11.994], [5.665, 0.866, 9.796], [0.318, 7.854, 7.87], [0.245, 6.421, 8.643], [0.835, 8.101, 12.97], [8.157, 9.908, 6.335], [1.469, 9.745, 10.703], [4.162, 3.597, 8.322], [7.938, 4.419, 11.895], [6.582, 7.65, 11.874], [7.372, 3.883, 5.74], [3.384, 2.216, 7.923], [7.768, 0.681, 8.477], [3.17, 9.232, 7.228], [5.41, 7.195, 6.469], [3.816, 3.964, 9.828], [7.498, 5.657, 9.586], [1.074, 9.57, 12.3], [5.585, 6.609, 7.984], [2.811, 0.039, 6.334], [3.282, 1.436, 10.478], [9.612, 7.793, 6.749], [8.996, 4.578, 7.625], [4.389, 8.449, 6.537], [5.712, 3.369, 7.837], [3.541, 5.888, 14.357], [4.3, 10.091, 23.183], [4.529, 10.108, 17.853], [5.772, 10.092, 21.798], [3.223, 10.072, 19.498], [3.007, 8.348, 23.556], [8.292, 6.59, 21.604], [7.155, 6.84, 17.784], [9.509, 8.284, 19.388], [0.669, 1.364, 18.314], [8.295, 3.091, 21.605], [9.43, 8.198, 15.865], [4.3, 3.091, 23.186], [6.884, 4.844, 22.09], [4.043, 5.127, 18.695], [0.741, 4.839, 18.2], [5.767, 6.592, 21.796], [0.201, 1.341, 23.606], [0.2, 8.342, 23.609], [5.808, 1.267, 18.09], [5.592, 0.998, 15.969], [8.436, 3.132, 19.536], [7.105, 1.392, 19.895], [9.702, 4.778, 19.624], [3.046, 10.092, 21.598], [5.448, 8.34, 23.611], [5.773, 5.293, 15.323], [9.552, 3.091, 23.186], [1.66, 6.652, 18.178], [1.633, 4.846, 22.084], [9.836, -0.121, 17.845], [1.784, 4.999, 16.297], [1.909, 4.818, 19.987], [1.637, 1.343, 22.083], [0.516, 6.594, 21.793], [4.181, 8.868, 13.915], [6.887, 1.341, 22.091], [0.646, 4.195, 13.898], [7.07, 8.285, 19.955], [5.136, 7.204, 14.751], [8.388, 6.488, 19.445], [5.772, 3.092, 21.799], [7.186, 4.789, 19.932], [1.636, 8.344, 22.082], [0.521, 10.093, 21.793], [0.198, 4.843, 23.609], [5.445, 4.843, 23.612], [1.9, 8.463, 19.977], [3.393, 3.136, 19.447], [9.55, 6.592, 23.186], [8.298, 10.085, 21.606], [4.386, 8.198, 19.505], [2.053, 1.246, 15.707], [1.932, 3.072, 18.098], [8.519, 10.134, 19.441], [3.044, 3.094, 21.602], [9.554, 10.089, 23.185], [8.258, 4.844, 23.56], [8.261, 1.344, 23.561], [5.87, 8.426, 18.182], [3.004, 4.848, 23.555], [1.892, 1.285, 19.942], [9.943, 3.086, 17.645], [6.885, 8.342, 22.089], [3.04, 6.601, 21.6], [0.519, 3.094, 21.794], [3.008, 1.344, 23.555], [4.297, 6.593, 23.184], [5.448, 1.341, 23.612], [3.048, 6.673, 19.57], [4.642, 2.914, 17.743], [8.258, 8.341, 23.562], [8.27, 6.416, 16.106], [1.924, 10.207, 17.9], [9.442, 6.177, 14.308], [5.278, 4.36, 13.16], [6.376, 9.129, 12.582], [4.414, 1.343, 19.675], [3.078, 10.016, 15.818], [4.963, 0.778, 13.436], [7.544, 2.511, 17.62], [7.09, 10.036, 18.008], [9.698, 1.468, 19.73], [1.38, 6.279, 14.49], [1.721, 2.248, 13.734], [4.178, 2.924, 14.71], [3.917, 4.557, 16.454], [9.1, 3.847, 13.698], [7.124, 7.639, 14.888], [9.016, 8.306, 13.724], [9.201, 2.117, 15.265], [0.378, 8.394, 17.617], [4.705, 7.761, 16.588], [9.675, 6.224, 17.609], [9.935, 10.077, 12.329], [8.369, 4.398, 15.958]]}, "notes_on_the_results": {"known_limit": "Where our DFT code holds a lanthanide's 4f shell in the core, it uses pslibrary's PAW files with an added f projector. That projector was set by agreement with VASP, so a repeat in VASP isn't wholly independent. "}, "run_times": ["melt and quench of 2 cells with the learned potential PET-MAD, 64 runs (167 atoms): 2,269 to 6,037 s each on 4 vCPUs (AMD EPYC, Intel Xeon).", "r²SCAN relaxation in our DFT code, 127 runs (167 atoms): 453 to 4,989 s each on 16 vCPUs (AMD EPYC, Intel Xeon).", "HSE06 single point in our DFT code, 4 runs (167 atoms): 740 to 1,771 s each on 16 vCPUs (Intel Xeon).", "r²SCAN relaxation in our DFT code, with no result as it passed its time limit: 21,604 s on 16 vCPUs (Intel Xeon)."]}